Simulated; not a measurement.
{"material": "amorphous Ti₃₆Zr₂₇Ta₂₄Al₁₃ oxide", "family": "amorphous high-κ oxides", "design": {"base": "Ti", "second": "Zr", "second_percent": 27, "third": "Al", "third_percent": 13, "fourth": "Ta", "fourth_percent": 24, "nitrogen": 0}, "nominal_atomic_percent": {"Al": 4.26, "O": 67.27, "Ta": 7.86, "Ti": 11.78, "Zr": 8.84}, "method": "One cell of this glass, which learned potentials quenched from the melt and DFT then relaxed. One cell's values scatter about the glass's. Springs kept the hot anions from pairing. So fast a quench leaves more disorder than a real glass has, and the composition may really crystallise or unmix. VASP then calculated the cells in r²SCAN+rVV10 at one k-point, without spin. A cell counts as relaxed if no force is over 0.15 eV/Å. A learned potential proposes how the ions follow a strain or a field, and directions in which it slides are pinned. That can leave one cell's modulus a fifth too high. The moduli are Voigt's averages, an upper bound. Neighbours are counted within 1.32 times the cation's usual distance to its three nearest anions, and their means are over the cations. The mean bond length averages each kind of bond's median. The formation energy is from the elements' crystals and molecules, whose runs had their own cutoff and k-meshes, with no correction. The electrons' responses are plain r²SCAN's. The spectrum is of independent electrons on a finer mesh, with the empty bands raised by HSE06's shift. Tauc's line is fitted where α is 30,000 to 200,000 per cm, and no gap is given where it ends well below the cells' lowest transitions. The index is at 633 nm, from ε∞ in a finite field, with that spectrum's dispersion.", "check_against_measurements": {"summary": "Against measurements on dense films and bulk glasses of oxides and oxynitrides, this method's mean error, and its root-mean-square error in a change, were: density 1% low and 5% (45 cases); Young's modulus 18% low and 21% (29 cases); index 1% high and 3% (34 cases); dielectric constant κ 3% low and 37% (76 cases); Tauc gap 13% low and 23% (31 cases, and 1 with no value). Over amorphous materials of all sorts, they were 1% high and 2% for 50 bond lengths, and 1% high and 13% for 53 coordination numbers. No formation energy or thermal conductivity was compared.", "properties": {"density": {"bar": "met", "least_change_taken_as_resolved": "12%"}, "Young's modulus": {"bar": "missed, with an error in a change of 21% (23% among films), against a bar of 11% and 64% for predicting no change", "least_change_taken_as_resolved": "26%"}, "refractive index": {"bar": "missed, with an error in a change of 4.1% among films, against a bar of 3.5% and 19% for predicting no change", "least_change_taken_as_resolved": "7%"}, "dielectric constant κ": {"bar": "missed, with an error in a change of 37% (45% among films), against a bar of 15% and 90% for predicting no change", "least_change_taken_as_resolved": "57%"}, "Tauc gap": {"bar": "missed, with an error in a change of 23%, against a bar of 9% and 39% for predicting no change", "least_change_taken_as_resolved": "26%"}, "mean bond length": {"bar": "missed, with an error in a change of 2.7% among films, against a bar of 2% and 22% for predicting no change", "least_change_taken_as_resolved": "4%"}, "mean coordination number": {"bar": "missed, with an error in a change of 13% (15% among films), against a bar of 10% and 69% for predicting no change", "least_change_taken_as_resolved": "17%"}}}, "atoms_in_the_cell": {"Al": 4, "O": 68, "Ta": 8, "Ti": 12, "Zr": 9}, "density_g_per_cm3": 5.267, "youngs_modulus_gpa": 107.641, "mean_coordination": 5.576, "mean_bond_length_angstrom": 1.977, "formation_energy_ev_per_atom": -3.284, "static_dielectric_constant": 19.328, "refractive_index": 2.146, "tauc_gap_ev": 4.377, "bulk_modulus_gpa": 76.129, "shear_modulus_gpa": 42.568, "electronic_dielectric_constant": 4.41, "hse06_gap_between_levels_at_gamma_ev": 4.378, "failures": [], "structure_from_the_learned_potential": {"cubic_cell_side_angstrom": 10.841, "positions_angstrom": {"Al": [[8.096, 1.11, 8.203], [0.277, 1.841, 0.132], [6.075, 5.463, 3.556], [7.242, 6.68, 10.508]], "O": [[0.203, 3.983, 7.863], [6.179, 8.635, 5.218], [5.91, 6.456, 6.838], [2.005, 2.49, 3.556], [8.85, 9.657, 4.06], [1.363, 1.413, 9.56], [8.163, 4.856, 10.687], [9.825, 0.228, 7.661], [1.069, 7.616, 10.223], [6.239, 3.115, 0.661], [9.757, 0.949, 5.002], [2.125, 5.204, 3.399], [9.789, 8.718, 9.143], [7.598, 7.193, 8.827], [2.307, 5.01, 6.133], [7.411, 4.547, 8.259], [3.661, 7.637, 8.114], [3.235, 9.697, 9.851], [10.475, 2.3, 3.128], [9.182, 4.674, 2.818], [6.891, 8.402, 2.747], [3.658, 7.392, 5.349], [2.179, 5.012, 9.455], [10.26, 0.445, 0.731], [9.65, 7.205, 4.053], [4.431, 0.945, 8.383], [9.457, 5.868, 6.548], [9.095, 2.565, 7.759], [2.531, 0.103, 4.103], [7.11, 0.374, 6.955], [5.014, 4.653, 4.971], [10.574, 8.518, 1.393], [3.885, 2.933, 10.167], [10.82, 4.657, 4.826], [3.593, 7.189, 10.512], [9.955, 5.952, 9.279], [4.14, 9.81, 6.044], [0.224, 10.686, 3.121], [2.898, 1.044, 1.214], [1.193, 1.614, 6.174], [0.983, 6.82, 7.488], [6.574, 5.846, 1.734], [7.323, 1.159, 3.78], [3.579, 5.059, 1.093], [7.756, 10.428, 1.418], [8.604, 8.502, 6.472], [5.353, 0.047, 0.286], [7.351, 6.206, 4.519], [6.749, 3.883, 3.206], [6.949, 2.153, 9.236], [8.62, 7.507, 0.421], [5.603, 9.205, 8.14], [4.327, 8.394, 1.988], [7.19, 3.443, 5.702], [1.219, 3.149, 0.942], [0.221, 5.63, 1.319], [5.949, 8.116, 0.141], [9.972, 2.919, 10.126], [4.758, 2.45, 3.107], [4.858, 10.571, 3.0], [4.96, 3.929, 7.714], [8.179, 0.119, 9.72], [2.015, 8.233, 3.477], [4.987, 1.54, 5.662], [8.405, 2.261, 1.519], [5.689, 5.727, 10.279], [0.295, 9.399, 5.532], [4.567, 6.246, 3.125]], "Ta": [[4.747, 6.611, 1.152], [9.556, 10.125, 5.99], [5.05, 8.08, 6.67], [7.769, 4.052, 1.587], [9.211, 4.194, 8.972], [3.35, 5.6, 4.699], [2.131, 6.816, 9.002], [6.159, 2.379, 4.453]], "Ti": [[9.172, 5.606, 4.64], [6.217, 4.629, 6.729], [4.574, 8.597, 9.628], [0.493, 5.24, 6.594], [3.397, 1.325, 2.905], [7.681, 8.174, 4.292], [0.87, 1.219, 4.352], [2.629, 3.999, 0.064], [5.793, 9.568, 1.749], [10.427, 6.892, 0.297], [5.256, 0.286, 6.957], [9.105, 7.453, 8.035]], "Zr": [[0.157, 8.719, 3.378], [7.019, 1.2, 0.221], [5.782, 3.827, 9.566], [3.62, 9.226, 4.048], [0.244, 1.862, 7.811], [9.247, 9.627, 0.035], [3.392, 0.819, 10.103], [9.153, 0.739, 2.896], [0.512, 4.104, 2.788]]}}, "structure_relaxed_by_dft": {"cubic_cell_side_angstrom": 10.839, "positions_angstrom": {"Al": [[8.114, 1.127, 8.201], [0.264, 1.844, 0.121], [6.086, 5.442, 3.547], [7.237, 6.66, 10.511]], "O": [[0.21, 3.99, 7.878], [6.096, 8.64, 5.152], [5.91, 6.452, 6.794], [1.997, 2.493, 3.53], [8.821, 9.665, 4.087], [1.374, 1.442, 9.557], [8.147, 4.858, 10.676], [9.811, 0.26, 7.671], [1.051, 7.641, 10.226], [6.231, 3.104, 0.662], [9.737, 0.954, 5.004], [2.108, 5.222, 3.421], [9.76, 8.71, 9.123], [7.556, 7.183, 8.825], [2.329, 4.956, 6.142], [7.399, 4.564, 8.253], [3.703, 7.623, 8.127], [3.209, 9.696, 9.786], [10.457, 2.309, 3.155], [9.186, 4.669, 2.824], [6.926, 8.379, 2.736], [3.652, 7.37, 5.356], [2.189, 5.03, 9.481], [10.268, 0.437, 0.721], [9.645, 7.206, 4.073], [4.51, 0.952, 8.395], [9.463, 5.864, 6.564], [9.094, 2.594, 7.731], [2.555, 0.118, 4.1], [7.143, 0.377, 6.937], [5.035, 4.595, 4.953], [10.548, 8.522, 1.414], [3.892, 2.93, 10.136], [10.82, 4.668, 4.838], [3.601, 7.218, 10.517], [9.937, 5.966, 9.268], [4.123, 9.809, 6.083], [0.215, 10.691, 3.136], [2.938, 1.075, 1.191], [1.197, 1.626, 6.16], [1.019, 6.806, 7.501], [6.573, 5.828, 1.732], [7.3, 1.169, 3.786], [3.559, 5.047, 1.078], [7.746, 10.427, 1.417], [8.546, 8.497, 6.456], [5.354, 10.828, 0.233], [7.351, 6.193, 4.521], [6.769, 3.864, 3.204], [6.975, 2.177, 9.229], [8.613, 7.502, 0.408], [5.632, 9.207, 8.142], [4.357, 8.374, 2.011], [7.206, 3.422, 5.715], [1.187, 3.143, 0.946], [0.224, 5.612, 1.292], [5.961, 8.099, 0.158], [9.961, 2.913, 10.107], [4.742, 2.479, 3.114], [4.885, 10.571, 2.974], [4.954, 3.94, 7.705], [8.17, 0.124, 9.716], [2.021, 8.274, 3.494], [4.958, 1.531, 5.665], [8.414, 2.244, 1.494], [5.677, 5.725, 10.278], [0.264, 9.415, 5.563], [4.567, 6.207, 3.124]], "Ta": [[4.745, 6.586, 1.159], [9.508, 10.139, 6.003], [5.037, 8.077, 6.683], [7.777, 4.033, 1.586], [9.2, 4.199, 8.958], [3.366, 5.574, 4.708], [2.155, 6.835, 9.032], [6.139, 2.391, 4.473]], "Ti": [[9.178, 5.6, 4.658], [6.232, 4.628, 6.729], [4.602, 8.635, 9.645], [0.526, 5.24, 6.604], [3.394, 1.347, 2.906], [7.658, 8.165, 4.308], [0.868, 1.218, 4.356], [2.623, 3.961, 0.058], [5.819, 9.556, 1.742], [10.417, 6.891, 0.288], [5.288, 0.278, 6.958], [9.058, 7.45, 8.024]], "Zr": [[0.151, 8.718, 3.391], [7.005, 1.194, 0.21], [5.772, 3.823, 9.557], [3.653, 9.235, 4.064], [0.25, 1.881, 7.801], [9.24, 9.624, 0.038], [3.394, 0.814, 10.086], [9.138, 0.751, 2.912], [0.513, 4.109, 2.784]]}}, "run_times": ["melt and quench on the learned potential PET-MAD-S 1.6 (with VASP's single points, to correct its pressure), 6 runs (98 to 101 atoms): 6,757 to 7,482 s each on 4 vCPUs (AMD EPYC).", "r²SCAN+rVV10 relaxation in VASP, 6 runs (98 to 101 atoms): 477 to 7,625 s each on 16 vCPUs (AMD EPYC).", "r²SCAN response to a field in VASP, 4 runs (100 to 101 atoms): 2,042 to 2,619 s each on 16 vCPUs (AMD EPYC).", "r²SCAN+rVV10 force constants in VASP, 4 runs (100 to 101 atoms): 539 to 791 s each on 16 vCPUs (AMD EPYC).", "r²SCAN+rVV10 elastic constants in VASP, 6 runs (98 to 101 atoms): 973 to 1,561 s each on 16 vCPUs (AMD EPYC, Intel Xeon).", "HSE06 levels in VASP, 4 runs (100 to 101 atoms): 219 to 470 s each on 16 vCPUs (AMD EPYC).", "r²SCAN optical spectrum in VASP, 4 runs (100 to 101 atoms): 872 to 1,136 s each on 16 vCPUs (AMD EPYC)."]}